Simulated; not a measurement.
{"formula": "TaNb", "space_group": "P2_1/m", "property": "orbital make-up of the electronic states", "method": {"name": "r²SCAN, with Löwdin's projections of the states", "program": "our DFT code", "known_error": "In our tests on 61 crystals, our DFT code and VASP agreed within 0.05 eV on a centre and 1 point on a share nine times in ten, but another choice of orbitals often changes a share by 10 to 60% of itself, and typically moves a centre by 0.1 eV, or by 0.3 for an early metal's d and 0.7 for a metal's p."}, "notes": ["Our DFT code projects the states on free atoms' orbitals, made orthogonal by Löwdin's method, and our own script averages over energy, so counts and shares are approximate.", "A shell's centre is the mean energy of the middle 80% of its filled states, over all its element's atoms, and its marks are the means around their 10% and 90% points. Its count includes its share of the bonds, so a formally empty shell has one too.", "Energies are from the Fermi level, and states are counted down to −17 eV. A shell may have gaps between its marks, so its centre is a mean and needn't be a level. Weight in a distant band can pull a mark far out, and the centre too.", "Densities of states are of both spins, and are converged to about 5%, except beside narrow peaks and in dips. Those at the Fermi level are averaged over about 0.1 eV, so beside a steep edge they take in its tail.", "The rest of the states lies in shells that aren't named, such as most elements' outer s, or in no orbital, as between the atoms. Most metals' empty p shells aren't projected on, so their neighbours' counts and shares take in part of that weight.", "These states are calculated without spin–orbit coupling, which would split Ta 5d."], "values": {"filled_shells": {"Ta 5d": {"electrons_per_atom": 3.9, "centre_eV": -1.71, "lower_mark_eV": -3.5, "upper_mark_eV": -0.3}, "Nb 4d": {"electrons_per_atom": 4.3, "centre_eV": -1.66, "lower_mark_eV": -3.5, "upper_mark_eV": -0.3}}, "states_at_the_fermi_level_per_eV_per_atom": 1.3, "mean_states_per_eV_per_atom_in_ranges_from_the_fermi_level": {"−1.5 to 0 eV": 1.52, "−0.3 to 0 eV": 1.58, "0 to 0.3 eV": 1.09, "0 to 1.5 eV": 0.62}, "shares_at_the_fermi_level_percent": {"Ta 5d": 44, "Nb 4d": 41, "the rest": 15}, "states_at_the_fermi_level_per_eV_per_atom_of_its_element": {"Ta 5d": 1.15, "Nb 4d": 1.06}}, "structure": {"cell": {"a": 2.867, "b": 4.663, "c": 5.485, "beta": 100.18}, "sites": [["Ta", "2e", 0.1412, 0.25, 0.3763], ["Nb", "2e", 0.613, 0.25, 0.8756]], "relaxed_in": "r²SCAN", "starting_structure": "a calculated one from the Alexandria database"}, "ground_state": {"method": "r²SCAN", "program": "our DFT code", "energy_above_hull_meV_per_atom": 3, "magnetic_order": "none"}, "notes_on_the_results": {"notes": ["Within 1.5 eV of the Fermi level the density of states, per eV and atom and averaged over about 0.1 eV, is highest (2.05) at the lower end of that range. Within 1.5 eV of the Fermi level it is lowest (0.31) at +1.05 eV."]}, "run_times": {"this_property": ["Our DFT code, r²SCAN single point with density of states (4 atoms, 728 k-points, 3,864-point k-mesh for the density of states): 16 s on 16 vCPUs (AMD EPYC)."]}}